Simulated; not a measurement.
{"formula": "Zr3TaAl2C2", "space_group": "P3m1", "property": "relaxed structure and formation energy", "method": {"name": "r²SCAN", "program": "dft", "known_error": "On alloys and other crystals with few anions or none in our tests, it missed measured formation enthalpies by 0.05 eV per atom and volumes by 1.5% on average. Its competing phases and elements may have used any of our builds. Put on one zero, their energies agreed within 0.13 meV per atom in nine of ten, but about one magnetic run in fifty ended in another state."}, "notes": ["A learned potential took the relaxation's first steps, and DFT finished it. No distortion of lower symmetry was looked for, except any that an order of spins or orbitals brings, so the crystal may be unstable against one.", "The values with spin–orbit coupling rest on a further run, with no atom moved. All the others leave it out.", "The hull is built from a list of measured and predicted phases of these elements, in the same method. Most of those were relaxed by a learned potential and then loosely by DFT, which in a few left the potential's cell as it was.", "In our tests the cohesive energies of 22 transition metals missed by 0.4 eV per atom on average, and a compound carries its elements' errors in proportion.", "The states at the Fermi level are averaged over about 0.1 eV.", "A label such as Zr1 counts that element's sites, in the structure's order.", "The formation energy is relative to ω-Zr (lower in r²SCAN than its usual form), bcc Ta, fcc Al and graphite.", "Our list of phases has no other structure of this formula, so none was compared."], "values": {"formation_energy_eV_per_atom": -0.697, "energy_above_hull_meV_per_atom": 73, "cohesive_energy_eV_per_atom": 6.63, "band_gap_eV": 0.0, "states_at_fermi_level_per_eV_per_atom": 0.37, "unenhanced_sommerfeld_coefficient_mJ_per_K2_per_mol_of_atoms": 0.86, "density_g_per_cm3": 6.71, "volume_Å3_per_atom": 16.48, "magnetic_order": "none", "formation_energy_with_spin_orbit_eV_per_atom": -0.698, "band_gap_with_spin_orbit_eV": 0.0, "states_at_fermi_level_with_spin_orbit_per_eV_per_atom": 0.36, "dimensions_of_bonding": 3, "is_polar": true, "nearest_neighbours_Å": {"Ta–C": 2.2, "Zr–C": 2.27, "Ta–Al": 2.89, "Zr–Al": 3.02}, "neighbours": {"Zr1": "3 C at 2.30 Å, 3 Al at 3.03 Å, 3 Ta at 3.12 Å and 6 Zr at 3.25 Å", "Zr2 and Zr3": "3 C at 2.27 to 2.28 Å, 3 Al at 3.02 to 3.04 Å and 9 Zr at 3.19 to 3.25 Å", "Ta": "3 C at 2.20 Å, 3 Al at 2.89 Å, 3 Zr at 3.12 Å and 6 Ta at 3.25 Å", "Al1": "3 Ta at 2.89 Å, 3 Zr at 3.02 Å and 6 Al at 3.25 Å [anticuboctahedron]", "Al2": "6 Zr (3 at 3.03 and 3 at 3.04 Å) and 6 Al at 3.25 Å [anticuboctahedron]", "C1": "6 Zr (3 at 2.27 and 3 at 2.28 Å) [CZr₆ octahedron]", "C2": "3 Ta at 2.20 Å and 3 Zr at 2.30 Å [CTa₃Zr₃ octahedron, angles 88 to 95°]"}, "lowest_mixture_of_other_formulas": [{"formula": "Zr6C5", "space_group": "C2/m", "share_of_atoms": 0.412, "formation_energy_eV_per_atom": -0.975, "structure_is_from": "Alexandria"}, {"formula": "ZrAl2", "space_group": "P6_3/mmc", "share_of_atoms": 0.27, "formation_energy_eV_per_atom": -0.607, "structure_is_from": "the Materials Project"}, {"formula": "Ta2C", "space_group": "P-3m1", "share_of_atoms": 0.188, "formation_energy_eV_per_atom": -0.698, "structure_is_from": "the Materials Project"}, {"formula": "Zr6Al7", "space_group": "R-3m", "share_of_atoms": 0.13, "formation_energy_eV_per_atom": -0.558, "structure_is_by_analogy": true}], "energy_above_that_mixture_meV_per_atom": 73}, "structure": {"cell": {"a": 3.249, "c": 14.417}, "sites": [["Zr", "1a", 0, 0, 0], ["Zr", "1a", 0, 0, 0.3315], ["Zr", "1b", "1/3", "2/3", 0.5105], ["Ta", "1b", "1/3", "2/3", 0.8274], ["Al", "1a", 0, 0, 0.6746], ["Al", "1b", "1/3", "2/3", 0.1653], ["C", "1c", "2/3", "1/3", 0.4203], ["C", "1c", "2/3", "1/3", 0.9076]], "relaxed_in": "r²SCAN", "before_relaxation": {"source": "a calculated one, made by putting other elements into a structure from the Materials Project or the Crystallography Open Database and relaxing it with the learned potential PET-OMat", "space_group": "P3m1", "cell": {"a": 3.263, "c": 14.397}, "sites": [["Zr", "1a", 0, 0, 0], ["Zr", "1a", 0, 0, 0.3327], ["Zr", "1b", "1/3", "2/3", 0.5106], ["Ta", "1b", "1/3", "2/3", 0.8293], ["Al", "1a", 0, 0, 0.6763], ["Al", "1b", "1/3", "2/3", 0.1659], ["C", "1c", "2/3", "1/3", 0.4216], ["C", "1c", "2/3", "1/3", 0.9078]]}}, "notes_on_the_results": {"notes": ["Through its 3 C, Zr1 shares edges with 3 Ta, and corners with 6 Zr (Zr–C–Zr 90°) and 3 Ta. Through their 3 C, Zr2 and Zr3 each share edges with 3 Zr, and corners with 9 Zr (Zr–C–Zr 91 to 180°). Through its 3 C, Ta shares edges with 3 Zr, and corners with 3 Zr and 6 Ta (Ta–C–Ta 95°). That count leaves out Al.", "No lower state came from starting with parallel spins."]}, "run_times": {"relaxation_and_ground_state": ["The learned potential PET-MAD, first guess at the structure, which DFT may not use (8 atoms): 12 s on 4 vCPUs (Intel Xeon).", "r²SCAN single point, 5 runs (8 atoms): from 7 s (288 k-points, light settings) to 24 s (288 k-points, spin-polarised, light settings) on 4 vCPUs (Intel Xeon), summing to 80 s.", "r²SCAN relaxation, 2 runs (8 atoms): 18 s (288 k-points, 5 steps) and 18 s (900 k-points, 4 steps) on 4 vCPUs.", "r²SCAN single point with band energies (8 atoms, 432 k-points, bands at 221 k-points): 24 s on 4 vCPUs (Intel Xeon Platinum 8488C).", "r²SCAN single point with density of states (8 atoms, 162 k-points, 1,296-point k-mesh for the density of states): 8 s on 4 vCPUs (AMD EPYC 9R45).", "r²SCAN+SOC single point with density of states (8 atoms, 162 k-points, 1,296-point k-mesh for the density of states): 28 s on 4 vCPUs (Intel Xeon 6975P-C).", "Together these used 13 vCPU-minutes."]}}